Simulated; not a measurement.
{"formula": "BaSrBiFeO6", "space_group": "F-43m", "property": "orbital make-up of the electronic states", "method": {"name": "r²SCAN+U (U = 2.5 eV on Fe), with Löwdin's projections of the states", "program": "our DFT code", "known_error": "In our tests on eleven compounds of Cr to Ni, VASP's U, which acts on other orbitals than our DFT code's, gave the d states 1 to 9 points more of the valence edge, in one made the lowest empty state another band's, and moved the d states' centre up by up to 0.4 eV and the anion's p down by up to 0.6 in the five where those were compared, while another choice of orbitals often changes a share by 10 to 60% of itself."}, "notes": ["Our DFT code projects the states on free atoms' orbitals, made orthogonal by Löwdin's method, and our own script averages over energy, so counts and shares are approximate.", "A shell's centre is the mean energy of the middle 80% of its filled states, over all its element's atoms, and its marks are the means around their 10% and 90% points. Its count includes its share of the bonds, so a formally empty shell has one too.", "What a shell has below the lowest energy that is counted, as in the 2s bands of N, O and F, is left out, so its count can be short.", "Energies are from the valence-band top, and states are counted down to −12 eV, or −17 for Ba 5p and Bi 6s. A shell may have gaps between its marks, so its centre is a mean and needn't be a level. Weight in a distant band can pull a mark far out, and the centre too.", "The U lowers the filled states of the shell that it acts on and raises the empty ones, so these figures depend on its size.", "The shares of the highest filled and the lowest empty state are means over any states that are degenerate with them. Those within 0.3 eV can differ, since a flatter band nearby can outweigh that state.", "The rest of the states lies in shells that aren't named, such as most elements' outer s, or in no orbital, as between the atoms. Most metals' empty p shells aren't projected on, so their neighbours' counts and shares take in part of that weight.", "The empty d shells of Ba and Sr are projected on for the shares, and not for the counts.", "The d shells of Ba and Sr are wide enough to take in part of the neighbours' states, so their weight in the filled states can be too high.", "These states are calculated without spin–orbit coupling, which would split Ba 5p and Bi 6p.", "The remaining notes are on the crystal's structure and ground state.", "In our tests on oxides, the gap in r²SCAN with a U missed measured ones by 0.5 eV on average, and was about as often too wide as too narrow.", "r²SCAN+U can choose the wrong magnetic order, or give one to a crystal that really has none."], "caution": "The crystal's structure or ground state is in some doubt; see the notes after the results.", "values": {"filled_shells": {"Ba 5p": {"electrons_per_atom": 5.9, "centre_eV": -10.92, "lower_mark_eV": -11.1, "upper_mark_eV": -9.7}, "Bi 6s": {"electrons_per_atom": 0.9, "centre_eV": -9.65, "lower_mark_eV": -10.0, "upper_mark_eV": -6.1}, "Bi 6p": {"electrons_per_atom": 1.1, "centre_eV": -4.81, "lower_mark_eV": -6.6, "upper_mark_eV": -2.2}, "Fe 3d": {"electrons_per_atom": 5.6, "centre_eV": -6.06, "lower_mark_eV": -7.1, "upper_mark_eV": -2.3}, "O 2p": {"electrons_per_atom": 5.2, "centre_eV": -2.52, "lower_mark_eV": -5.7, "upper_mark_eV": -1.1}}, "shares_within_0.3_eV_of_the_valence_band_top_percent": {"O 2p": 79, "Fe 3d": 16, "Bi 6p": 1, "the rest": 4}, "shares_within_0.3_eV_of_the_conduction_band_bottom_percent": {"O 2p": 39, "Bi 6s": 33, "the rest": 28}, "shares_of_the_highest_filled_state_percent": {"O 2p": 80, "Fe 3d": 17, "the rest": 3}, "shares_of_the_lowest_empty_state_percent": {"O 2p": 34, "Bi 6s": 34, "the rest": 32}}, "structure": {"cell": {"a": 8.191}, "sites": [["Ba", "4a", 0, 0, 0], ["Sr", "4b", 0.5, 0.5, 0.5], ["Bi", "4c", 0.25, 0.25, 0.25], ["Fe", "4d", 0.75, 0.75, 0.75], ["O", "24g", 0.5055, 0.25, 0.25]], "relaxed_in": "r²SCAN+U (U = 2.5 eV on Fe)", "starting_structure": "a calculated one from the Materials Project"}, "ground_state": {"method": "r²SCAN+U", "program": "our DFT code", "energy_above_hull_meV_per_atom": 21, "magnetic_order": "antiferromagnetic"}, "notes_on_the_results": {"notes": ["The highest energy at which Ba 5p holds most of the states is −10.63 eV, and the next band begins 0.25 eV above that.", "The remaining notes are on the crystal's structure and ground state.", "In its magnetic order, a distortion strains the crystal by up to 0.2%, which is averaged out in the structure that is given."]}, "run_times": {"this_property": ["Our DFT code, r²SCAN+U single point with density of states, 2 runs (20 atoms, 100 k-points, 700-point k-mesh for the density of states, spin-polarised): 67 to 85 s each on 16 vCPUs (AMD EPYC).", "Of these, the runs added for the analysis of the shells (methods run: r²SCAN+U) used 18 vCPU-minutes.", "Of these, the runs added for the analysis of the band edges (methods run: r²SCAN+U) used 23 vCPU-minutes.", "A calculation may also rest on runs that weren't added for it."]}}